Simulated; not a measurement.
{"formula": "Ga0.875Cu0.125N", "space_group": "P6_3mc", "property": "random alloy", "of": {"alloy": "Ga1-xCuxN", "x": 0.125}, "method": {"name": "r²SCAN on a special quasirandom cell of 64 atoms, at 0 K and without the entropy of mixing", "program": "The DFT code, and icet 4.0 for the arrangement", "known_error": "We have no test on such alloys, and in our tests on eight alloys of two metals, the mixing energy missed the measured or fitted one by 17 meV per atom on average, and by 48 in Cu–Au."}, "notes": ["The cell's spins were started in the ferromagnetic order that was found for CuN. No other start was tried, so a lower state may exist, and a real alloy's spins may be disordered. The mixing energy is taken from each end member's own lowest state, which for GaN has no moments.", "In our tests on metals, r²SCAN made strong magnets' moments 14% too large on average, and gave moments to many that have no magnetic order, which can also shift a mixing energy.", "Without a U, r²SCAN's gap in a compound with moments on an open d shell can be several times too narrow, or missing.", "The cell holds only 4 Cu atoms, so it is a rough stand-in for a random alloy.", "The distances are means over each shared site's 4 nearest atoms.", "The formation energy is relative to α-Ga, fcc Cu and N₂ molecules."], "values": {"mixing_energy_meV_per_atom": 52.4, "interaction_parameter_eV_per_shared_site": 0.958, "formation_energy_eV_per_atom": -0.399, "net_spin_moment_μB_per_atom": 0.09, "mean_sizes_of_spin_moments_in_atomic_spheres_μB": {"Cu": 0.56, "N": 0.09}, "density_g_per_cm3": 6.06, "volume_Å3_per_atom": 11.36, "volume_above_vegards_law_percent": 0.7, "mean_nearest_neighbour_distances_Å": {"Ga–N": 1.94, "Cu–N": 1.96}}, "structure": {"cell": {"a": 3.177, "c": 5.196}, "sites": [[{"Ga": 0.875, "Cu": 0.125}, "2b", "1/3", "2/3", 0], ["N", "2b", "1/3", "2/3", 0.3761]], "relaxed_in": "r²SCAN", "starting_structure": "one between the relaxed GaN and CuN, both begun in the structure of GaN, which is a calculated one from the Materials Project"}, "ground_state": {"method": "r²SCAN", "program": "dft", "energy_above_hull_meV_per_atom": 174}, "notes_on_the_results": {"notes": ["The cell has no gap in r²SCAN, so HSE06 wasn't run.", "Among measured and predicted phases the hull is of GaN (P6_3mc), solid N2 (Pa-3) and Cu, and lies 122 meV per atom below the end members in this structure, from which the mixing energy is taken.", "The mixing energy takes the end members on the cell's own k-points, and would be 52.4 meV per atom with them on their usual meshes. In our tests on small cells of metals, the k-points left errors of up to 4 meV per atom in the mixing energy.", "The structure is the supercell's average, in GaN's symmetry, and the atoms lie up to 0.06 Å from its sites. A learned potential took the relaxation's first steps, and DFT finished it."]}, "run_times": {"this_property": ["r²SCAN single point, 3 runs (4 atoms): from 4 s (245 k-points, spin-polarised) to 24 s (3,456 k-points) on 4 vCPUs, summing to 33 s.", "r²SCAN relaxation (4 atoms, 245 k-points, 4 steps): 4 s on 4 vCPUs (Intel Xeon).", "r²SCAN single point with band energies, 2 runs (4 atoms, 245 k-points): 5 s (bands at 3 k-points) and 7 s (bands at 125 k-points) on 4 vCPUs (Intel Xeon).", "The learned potential PET-MAD, first guess at the structure, which DFT may not use (4 atoms): 16 s on 4 vCPUs (AMD EPYC).", "r²SCAN single point, 11 runs: from 4 s (4 atoms, 245 k-points, spin-polarised) to 46 s (4 atoms, 3,456 k-points, spin-polarised) on 4 vCPUs (AMD EPYC), summing to 2.5 min.", "r²SCAN single point, 2 runs (spin-polarised): 11 s (8 atoms, 576 k-points, light settings) and 10 min (64 atoms, 6×6×6 k-mesh) on 16 vCPUs (AMD EPYC).", "r²SCAN relaxation, 5 runs (4 atoms, spin-polarised): from 12 s (486 k-points, 4 steps) to 19 s (320 k-points, 9 steps) on 4 vCPUs (AMD EPYC), summing to 79 s.", "r²SCAN relaxation, 3 runs: from 14 s (4 atoms, 6,292 k-points, 9 steps) to 6.2 min (64 atoms, 4×4×4 k-mesh, spin-polarised, 5 steps) on 16 vCPUs (AMD EPYC), summing to 6.8 min.", "r²SCAN single point with band energies, 5 runs (spin-polarised): from 16 s (4 atoms, 6,292 k-points, bands at 356 k-points) to 19 min (64 atoms, 6×6×6 k-mesh, bands at 229 k-points) on 16 vCPUs (AMD EPYC), summing to 56 min.", "The learned potential PET-OMat, relaxations of the shaken end members, with the choice of their supercell (64 atoms): 51 s on 4 vCPUs (AMD EPYC).", "icet and the learned potential PET-OMat, search for a special quasirandom structure, and its relaxation to start DFT from (64 atoms): 49 s on 4 vCPUs (AMD EPYC).", "Together these used 20 vCPU-hours.", "Its runs, timed or not, include those on its pure end members."]}}